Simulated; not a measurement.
{"case": "Ga in place of Al or In at the interface of In₀.₅Al₀.₅As on InP(001)", "method": "The results below are calculated by density functional theory, and not measured. Each follows the name of its functional. The learned potential PET-MAD relaxed 101 starting structures. From its lowest, r²SCAN in our DFT code (PAW, 500 eV, Gaussian smearing of 0.1 eV) relaxed 10 to 0.02 eV/Å on a shifted 3×3 k-mesh, and gave the listed sites' values on 5×5. The cell keeps the clean superlattice's size. HSE06, also in our DFT code, ran on the whole cell at r²SCAN's structures. Its value is its difference from r²SCAN on 2×2, added to r²SCAN's. Taking that on 2×2 with another shift instead moves the energies and shifts that are given by up to 0.01 eV. Band edges are the bulk crystal's in the same functional, placed in the cell by the potential at its atoms. For the lower density, only each region's lowest site, and any undistorted rival of a distorted one, were relaxed again by r²SCAN in a wider cell, with spin where they had it and values on 3×3. The meshes leave a change of under about 0.03 eV between the densities unresolved. A site has spin only where a moment is given. Nothing has spin–orbit coupling.", "check_against_measurements": "Eight partition energies, of B, P and As between Si or Ge and SiGe and of Be and Zn at junctions on GaAs and InP, were compared with values worked out from measured concentrations, after scaling to the measured alloy where that differed. r²SCAN had the preferred side right in all eight and missed them by 0.05 eV (root mean square), and HSE06 by 0.07 eV, against 0.12 eV for guessing no preference. Arsenic was tested only against Ge, and the values on Si are means over two ordered alloys, of which that with 25% Ge gave P no preference. No measurement tested the segregation energies to the interface itself, the shifts, the offsets, any interstitial, any other dopant or host, or any other sort of junction.", "numerical_checks": "In 13 cases at such junctions, r²SCAN single points in VASP came within 0.02 eV of our DFT code's for one segregation energy each and any shift, and a finer k-mesh moved those by up to 0.02 eV. A longer search found no lower site for that energy. In eight more, with Li, Na, Cu, Br, Tl, Pb, Sc and Cd, r²SCAN in VASP came within 0.03 eV.", "limits": "This is one ordered interface at 0 K, with one dopant atom in each cell. It has no steps, dislocations, vacancies, clusters or second phases, which can dominate a real sample, and nothing tests whether so much of the dopant would dissolve.", "interface": "Calculated figures here are r²SCAN's, unless another method is named. The cell is a coherent (001) superlattice of 28 Å of InP and 31 Å of In₀.₅Al₀.₅As, in the zinc-blende structure, at r²SCAN's lattice constant of InP (a = 5.907 Å). The In₀.₅Al₀.₅As is stretched by 0.4% in the plane. The In₀.₅Al₀.₅As is an ordered stand-in for the random alloy, in which every As has two In and two Al neighbours. Its cations have the CuAu order, along an axis in the interface's plane. At both interfaces the InP ends in In, which bonds to As. The atoms and the period were relaxed in r²SCAN from the ideal lattice's sites. No intermixed or stepped interface was tried, and there are no dislocations.", "definitions": "The segregation energy is that of the cell with Ga on the lowest site found at the interface, less that with it on the lowest found in one side's interior, both in place of Al or In. It is negative where the dopant prefers the interface, which reaches from about 4.0 Å under the boundary to 3.0 Å over it. The boundary is the height at which InP, below, meets In₀.₅Al₀.₅As. The energies in sites count from that lowest site at the interface. Every cell is neutral and has one dopant, so in an interior too the dopants form a sheet. Its carriers can pass to the other side, 1 to 2 nm away, so that reference isn't a bulk crystal's at a set Fermi level. The shift is the rise that the dopant gives to the bands of In₀.₅Al₀.₅As against those of InP, from the electrostatic potential at each side's deep atoms, followed along its slope to the boundary. Only one of the cell's two interfaces is doped. An offset is the edge of In₀.₅Al₀.₅As less that of InP. Sites that replace different atoms are compared at the chemical potentials that the crystals InP, InAs and AlAs set. It wasn't tried in place of P or As or as an interstitial, where it may lie lower.", "dopant_density_in_1e14_per_cm2": 1.43, "segregation_energy_eV": {"from the interior of InP": {"r2SCAN": -0.03, "HSE06": -0.03}, "from the interior of In₀.₅Al₀.₅As": {"r2SCAN": -0.07, "HSE06": -0.05}}, "band_offset_shift_eV": {"r2SCAN": 0.0, "HSE06": 0.0}, "lowest_site_at_the_interface": {"relaxed_in": "r2SCAN", "place": "the third atomic layer of InP", "sort": "in place of In", "height_over_the_boundary_A": -3.8, "neighbours": "4 P at 2.41 Å", "replaces_atom": 65}, "partition_energy_eV": {"inside In₀.₅Al₀.₅As less inside InP": {"r2SCAN": 0.04, "HSE06": 0.03}}, "band_offsets_eV": {"r2SCAN": {"clean": {"valence": 0.15, "conduction": 0.27}, "doped": {"valence": 0.15, "conduction": 0.27}}, "HSE06": {"clean": {"valence": 0.19, "conduction": 0.25}, "doped": {"valence": 0.19, "conduction": 0.25}}}, "at_a_lower_density_in_r2SCAN": {"dopant_density_in_1e14_per_cm2": 0.72, "segregation_energy_eV": {"from the interior of InP": -0.03, "from the interior of In₀.₅Al₀.₅As": -0.1}, "band_offset_shift_eV": 0.0, "neighbours_at_the_interface": "4 P at 2.40 Å"}, "sites": [{"relaxed_in": "r2SCAN", "place": "the interior of InP", "sort": "in place of In", "height_over_the_boundary_A": -15.6, "neighbours": "4 P at 2.41 Å", "replaces_atom": 33, "counts_as_the_interface": false, "energy_eV": {"r2SCAN": 0.03, "HSE06": 0.03}}, {"relaxed_in": "r2SCAN", "place": "the seventh atomic layer of InP", "sort": "in place of In", "height_over_the_boundary_A": -9.7, "neighbours": "4 P at 2.41 Å", "replaces_atom": 49, "counts_as_the_interface": false, "energy_eV": {"r2SCAN": 0.02}}, {"relaxed_in": "r2SCAN", "place": "the third atomic layer of InP", "sort": "in place of In", "height_over_the_boundary_A": -3.8, "neighbours": "4 P at 2.41 Å", "replaces_atom": 65, "counts_as_the_interface": true, "energy_eV": {"r2SCAN": 0.0, "HSE06": 0.0}, "band_offset_shift_eV": {"r2SCAN": 0.0, "HSE06": 0.0}}, {"relaxed_in": "r2SCAN", "place": "the third atomic layer of InP", "sort": "in place of In", "height_over_the_boundary_A": -3.7, "neighbours": "4 P at 2.41 to 2.42 Å", "replaces_atom": 67, "counts_as_the_interface": true, "energy_eV": {"r2SCAN": 0.06}, "band_offset_shift_eV": {"r2SCAN": 0.0}}, {"relaxed_in": "r2SCAN", "place": "the first atomic layer of InP", "sort": "in place of In", "height_over_the_boundary_A": -0.8, "neighbours": "2 P at 2.41 Å and 2 As at 2.48 Å", "replaces_atom": 73, "counts_as_the_interface": true, "energy_eV": {"r2SCAN": 0.01, "HSE06": 0.01}, "band_offset_shift_eV": {"r2SCAN": -0.01, "HSE06": -0.01}}, {"relaxed_in": "r2SCAN", "place": "the second atomic layer of In₀.₅Al₀.₅As", "sort": "in place of Al", "height_over_the_boundary_A": 2.3, "neighbours": "4 As at 2.47 to 2.48 Å", "replaces_atom": 83, "counts_as_the_interface": true, "energy_eV": {"r2SCAN": 0.07}, "band_offset_shift_eV": {"r2SCAN": 0.0}}, {"relaxed_in": "r2SCAN", "place": "the interior of In₀.₅Al₀.₅As", "sort": "in place of In", "height_over_the_boundary_A": 14.0, "neighbours": "4 As at 2.49 Å", "replaces_atom": 113, "counts_as_the_interface": false, "energy_eV": {"r2SCAN": 0.07}}, {"relaxed_in": "r2SCAN", "place": "the interior of In₀.₅Al₀.₅As", "sort": "in place of Al", "height_over_the_boundary_A": 14.0, "neighbours": "4 As at 2.48 to 2.49 Å", "replaces_atom": 115, "counts_as_the_interface": false, "energy_eV": {"r2SCAN": 0.07, "HSE06": 0.05}}], "change_in_an_electrons_potential_energy": {"about": "In r²SCAN, with the dopant on that lowest site: the median over the other atoms in slices of 4 Å, against the deep atoms of InP.", "height_over_the_boundary_A": [-26, -22, -19, -14, -10, -6, -2, 2, 6, 10, 14, 18, 22, 26, 29], "eV": [0.0, 0.0, 0.0, 0.0, 0.01, 0.0, 0.0, 0.0, 0.0, 0.0, 0.0, 0.0, 0.0, 0.0, 0.0]}, "structures": {"about": "Cartesian positions in Å, both relaxed in r²SCAN. The doped one has the lowest site at the interface, and began from PET-MAD's relaxed structure. Atoms count from 1.", "cell": [[8.3534, 0.0, 0.0], [0.0, 8.3534, 0.0], [0.0, 0.0, 59.0332]], "boundary_z": 28.12, "clean": ["In 0.000 0.000 0.766", "In 4.176 4.177 0.767", "In 4.176 0.000 0.718", "In 0.000 4.177 0.719", "P 2.099 0.019 2.221", "P 6.276 4.196 2.221", "P 6.253 -0.020 2.221", "P 2.077 4.157 2.221", "In 2.088 2.088 3.719", "In 6.265 6.265 3.718", "In 2.088 6.265 3.680", "In 6.264 2.088 3.680", "P 4.185 2.090 5.176", "P 0.009 6.267 5.176", "P 4.167 6.262 5.176", "P -0.010 2.085 5.176", "In 0.000 -0.001 6.655", "In 4.176 4.176 6.655", "In 4.176 -0.001 6.650", "In 0.000 4.176 6.650", "P 2.089 0.001 8.129", "P 6.266 4.178 8.129", "P 6.264 -0.003 8.129", "P 2.087 4.174 8.129", "In 2.088 2.087 9.608", "In 6.265 6.264 9.608", "In 2.088 6.264 9.604", "In 6.265 2.088 9.604", "P 4.177 2.088 11.083", "P 0.001 6.264 11.083", "P 4.176 6.264 11.083", "P -0.001 2.087 11.083", "In 0.000 -0.001 12.560", "In 4.176 4.176 12.560", "In 4.176 -0.001 12.559", "In 0.000 4.176 12.560", "P 2.088 -0.001 14.036", "P 6.265 4.176 14.036", "P 6.265 -0.001 14.036", "P 2.088 4.176 14.036", "In 2.088 2.087 15.513", "In 6.265 6.264 15.513", "In 2.088 6.264 15.513", "In 6.265 2.087 15.513", "P 4.176 2.086 16.990", "P -0.001 6.263 16.990", "P 4.177 6.265 16.990", "P 0.000 2.088 16.990", "In 0.000 -0.001 18.464", "In 4.176 4.176 18.464", "In 4.176 -0.001 18.468", "In 0.000 4.176 18.468", "P 2.086 -0.002 19.943", "P 6.263 4.175 19.943", "P 6.267 0.000 19.943", "P 2.090 4.177 19.943", "In 2.088 2.088 21.418", "In 6.264 6.264 21.417", "In 2.088 6.264 21.422", "In 6.265 2.088 21.422", "P 4.174 2.079 22.897", "P -0.003 6.255 22.897", "P 4.179 6.274 22.897", "P 0.002 2.097 22.897", "In -0.001 0.000 24.354", "In 4.176 4.176 24.354", "In 4.176 0.000 24.392", "In -0.001 4.176 24.392", "P 2.068 -0.012 25.852", "P 6.245 4.165 25.852", "P 6.284 0.011 25.852", "P 2.107 4.188 25.852", "In 2.088 2.088 27.306", "In 6.265 6.265 27.306", "In 2.088 6.265 27.354", "In 6.265 2.089 27.354", "As 4.153 1.977 28.913", "As -0.024 6.154 28.913", "As 4.200 6.378 28.913", "As 0.023 2.201 28.913", "In -0.002 0.001 30.344", "In 4.175 4.177 30.344", "Al 4.175 0.001 30.388", "Al -0.001 4.178 30.387", "As 2.166 -0.110 31.831", "As 6.343 4.067 31.831", "As 6.185 0.112 31.831", "As 2.008 4.288 31.831", "In 2.087 2.089 33.275", "In 6.264 6.266 33.275", "Al 2.087 6.266 33.315", "Al 6.264 2.090 33.315", "As 4.255 1.998 34.761", "As 0.078 6.175 34.761", "As 4.096 6.358 34.762", "As -0.080 2.182 34.761", "In -0.001 0.002 36.224", "In 4.175 4.178 36.224", "Al 4.176 0.001 36.229", "Al -0.001 4.178 36.229", "As 2.175 -0.090 37.692", "As 6.352 4.086 37.692", "As 6.176 0.093 37.692", "As 1.999 4.270 37.692", "In 2.087 2.089 39.155", "In 6.264 6.266 39.155", "Al 2.087 6.266 39.159", "Al 6.264 2.089 39.159", "As 4.264 2.000 40.622", "As 0.087 6.177 40.622", "As 4.087 6.356 40.622", "As -0.089 2.179 40.622", "In -0.001 0.001 42.087", "In 4.175 4.178 42.088", "Al 4.176 0.002 42.088", "Al -0.001 4.178 42.088", "As 2.177 -0.088 43.553", "As 6.353 4.088 43.553", "As 6.175 0.091 43.553", "As 1.998 4.267 43.553", "In 2.087 2.090 45.018", "In 6.264 6.266 45.018", "Al 2.087 6.266 45.018", "Al 6.264 2.089 45.018", "As 4.265 2.001 46.483", "As 0.089 6.177 46.483", "As 4.086 6.354 46.484", "As -0.090 2.177 46.484", "In -0.001 0.000 47.951", "In 4.176 4.177 47.951", "Al 4.176 0.001 47.947", "Al -0.001 4.177 47.947", "As 2.179 -0.087 49.414", "As 6.356 4.089 49.414", "As 6.173 0.089 49.414", "As 1.996 4.266 49.414", "In 2.088 2.089 50.882", "In 6.264 6.266 50.881", "Al 2.088 6.266 50.877", "Al 6.264 2.089 50.877", "As 4.268 2.009 52.344", "As 0.091 6.186 52.344", "As 4.085 6.345 52.344", "As -0.092 2.168 52.344", "In 0.000 0.000 53.831", "In 4.176 4.177 53.831", "Al 4.176 0.000 53.791", "Al -0.001 4.177 53.791", "As 2.198 -0.079 55.275", "As 6.375 4.098 55.275", "As 6.154 0.079 55.275", "As 1.977 4.256 55.275", "In 2.088 2.089 56.762", "In 6.265 6.265 56.762", "Al 2.088 6.265 56.719", "Al 6.265 2.088 56.719", "As 4.288 2.112 58.193", "As 0.112 6.289 58.193", "As 4.064 6.241 58.193", "As -0.112 2.065 58.193"], "doped": ["In -0.013 -0.039 0.777", "In 4.164 4.138 0.777", "In 4.164 -0.039 0.729", "In -0.013 4.138 0.729", "P 2.087 -0.019 2.234", "P 6.263 4.157 2.234", "P 6.240 -0.058 2.234", "P 2.064 4.119 2.234", "In 2.076 2.050 3.735", "In 6.252 6.226 3.735", "In 2.076 6.226 3.697", "In 6.252 2.050 3.697", "P 4.173 2.053 5.196", "P -0.004 6.228 5.195", "P 4.155 6.223 5.196", "P -0.022 2.048 5.195", "In -0.013 -0.039 6.676", "In 4.164 4.138 6.679", "In 4.164 -0.039 6.672", "In -0.013 4.138 6.673", "P 2.076 -0.037 8.153", "P 6.254 4.140 8.156", "P 6.252 -0.041 8.153", "P 2.074 4.136 8.156", "In 2.075 2.048 9.636", "In 6.254 6.228 9.636", "In 2.075 6.228 9.632", "In 6.254 2.048 9.632", "P 4.165 2.048 11.112", "P -0.012 6.229 11.116", "P 4.163 6.228 11.112", "P -0.013 2.047 11.116", "In -0.012 -0.039 12.602", "In 4.164 4.138 12.587", "In 4.164 -0.038 12.594", "In -0.013 4.138 12.591", "P 2.080 -0.038 14.079", "P 6.250 4.138 14.067", "P 6.248 -0.038 14.079", "P 2.078 4.138 14.067", "In 2.081 2.056 15.553", "In 6.247 6.221 15.553", "In 2.081 6.221 15.553", "In 6.247 2.056 15.553", "P 4.164 2.064 17.043", "P -0.013 6.221 17.022", "P 4.164 6.213 17.043", "P -0.012 2.057 17.022", "In -0.013 -0.038 18.486", "In 4.164 4.139 18.553", "In 4.164 -0.038 18.500", "In -0.013 4.139 18.509", "P 2.069 -0.039 19.965", "P 6.274 4.138 20.018", "P 6.259 -0.036 19.965", "P 2.054 4.140 20.017", "In 2.050 2.026 21.468", "In 6.277 6.252 21.468", "In 2.050 6.252 21.473", "In 6.277 2.026 21.473", "P 4.161 2.041 22.904", "P -0.016 6.326 22.999", "P 4.166 6.239 22.904", "P -0.010 1.953 22.999", "Ga -0.013 -0.037 24.357", "In 4.164 4.140 24.349", "In 4.163 -0.037 24.388", "In -0.013 4.140 24.388", "P 1.953 -0.047 25.746", "P 6.234 4.129 25.836", "P 6.374 -0.026 25.746", "P 2.093 4.151 25.836", "In 2.050 2.029 27.249", "In 6.276 6.252 27.249", "In 2.048 6.252 27.295", "In 6.278 2.027 27.295", "As 4.141 1.919 28.831", "As -0.039 6.121 28.883", "As 4.185 6.363 28.831", "As 0.012 2.161 28.883", "In -0.013 -0.036 30.314", "In 4.164 4.141 30.250", "Al 4.163 -0.036 30.335", "Al -0.013 4.141 30.350", "As 2.160 -0.146 31.789", "As 6.316 4.030 31.773", "As 6.167 0.074 31.789", "As 2.011 4.251 31.773", "In 2.081 2.057 33.228", "In 6.246 6.224 33.228", "Al 2.081 6.226 33.269", "Al 6.246 2.056 33.269", "As 4.243 1.962 34.724", "As 0.066 6.134 34.712", "As 4.084 6.319 34.724", "As -0.093 2.147 34.712", "In -0.013 -0.036 36.176", "In 4.163 4.141 36.190", "Al 4.163 -0.036 36.192", "Al -0.013 4.141 36.187", "As 2.160 -0.128 37.653", "As 6.342 4.049 37.656", "As 6.167 0.055 37.653", "As 1.985 4.232 37.656", "In 2.073 2.051 39.121", "In 6.253 6.230 39.121", "Al 2.073 6.229 39.125", "Al 6.253 2.051 39.125", "As 4.251 1.962 40.590", "As 0.075 6.140 40.593", "As 4.075 6.318 40.590", "As -0.102 2.141 40.593", "In -0.014 -0.037 42.061", "In 4.163 4.140 42.058", "Al 4.163 -0.037 42.059", "Al -0.014 4.140 42.060", "As 2.165 -0.126 43.528", "As 6.340 4.050 43.528", "As 6.162 0.052 43.528", "As 1.986 4.229 43.528", "In 2.075 2.052 44.997", "In 6.251 6.228 44.997", "Al 2.075 6.228 44.997", "Al 6.251 2.051 44.997", "As 4.252 1.963 46.465", "As 0.076 6.140 46.465", "As 4.074 6.316 46.465", "As -0.103 2.139 46.465", "In -0.014 -0.037 47.936", "In 4.163 4.139 47.936", "Al 4.163 -0.037 47.932", "Al -0.014 4.139 47.931", "As 2.166 -0.125 49.402", "As 6.343 4.051 49.402", "As 6.160 0.050 49.402", "As 1.983 4.227 49.402", "In 2.074 2.051 50.873", "In 6.251 6.227 50.873", "Al 2.075 6.227 50.868", "Al 6.251 2.051 50.868", "As 4.255 1.971 52.339", "As 0.078 6.148 52.339", "As 4.071 6.306 52.339", "As -0.105 2.130 52.339", "In -0.014 -0.038 53.829", "In 4.163 4.139 53.829", "Al 4.163 -0.038 53.788", "Al -0.014 4.139 53.788", "As 2.185 -0.117 55.276", "As 6.362 4.060 55.276", "As 6.141 0.040 55.276", "As 1.964 4.217 55.276", "In 2.075 2.050 56.766", "In 6.252 6.227 56.766", "Al 2.075 6.227 56.722", "Al 6.252 2.050 56.722", "As 4.275 2.074 58.200", "As 0.099 6.251 58.200", "As 4.051 6.203 58.200", "As -0.125 2.026 58.200"]}, "run_times": ["r²SCAN relaxation in our DFT code, 11 runs (160 atoms): 196 to 408 s each on 16 vCPUs (AMD EPYC).", "search of the dopant's sites with the learned potential PET-MAD (160 atoms): 211 s on 16 vCPUs (AMD EPYC).", "r²SCAN single point in our DFT code, 21 runs (2 to 160 atoms): 5 to 587 s each on 16 vCPUs (AMD EPYC).", "HSE06 single point in our DFT code, 10 runs (160 atoms): 146 to 205 s each on 32 vCPUs (AMD EPYC).", "HSE06 single point in our DFT code, 2 runs (2 atoms): 9 to 10 s each on 16 vCPUs (AMD EPYC).", "r²SCAN relaxation in our DFT code, 4 runs (320 atoms): 171 to 411 s each on 32 vCPUs (AMD EPYC).", "r²SCAN single point in our DFT code, 4 runs (320 atoms): 227 to 438 s each on 32 vCPUs (AMD EPYC).", "r²SCAN band edges of a bulk crystal in our DFT code, 4 runs (2 to 8 atoms): 5 to 17 s each on 16 vCPUs (AMD EPYC).", "HSE06 band edges of a bulk crystal in our DFT code, 2 runs (2 to 8 atoms): 9 to 32 s each on 16 vCPUs (AMD EPYC)."]}